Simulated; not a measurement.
{"formula": "Ca2HfS4", "space_group": "Cmmm", "property": "refractive index and optical absorption", "method": {"name": "r²SCAN by independent particles, moved to HSE06's gap, without excitons, local fields, phonons or spin–orbit coupling", "program": "dft", "known_error": "In our tests on 54 crystals with direct gaps over 1.2 eV, it missed the refractive index measured below the gap by 3% on average, while Abbe numbers were about a quarter too high, and absorption near the edge was often only half the measured."}, "notes": ["The onsets share the error of HSE06's gap. In our tests on 150 semiconductors to which it gave 1 to 4 eV, HSE06 missed the measured gap by 0.3 eV on average, and was up to about 1 eV too narrow in ionic ones.", "The remaining notes are on the crystal's structure and ground state.", "The gap in r²SCAN is typically 20 to 30% too narrow, by our tests."], "structure": {"cell": {"a": 8.13, "b": 11.184, "c": 3.828}, "sites": [["Ca", "4e", 0.25, 0.25, 0], ["Hf", "2c", 0.5, 0, 0.5], ["S", "4g", 0.286, 0, 0], ["S", "4j", 0, 0.2713, 0.5]], "relaxed_in": "r²SCAN", "starting_structure": "a guess, made by putting other elements into another crystal's structure, and relaxing or resizing it with learned potentials"}, "values": {"refractive_index_at_long_wavelengths": 2.27, "electronic_permittivity": 5.17, "refractive_index_at_589_nm": 2.41, "refractive_index_at_589_nm_by_polarisation": {"along a": 2.31, "along b": 2.39, "along c": 2.54}, "birefringence_at_long_wavelengths": 0.159, "birefringence_at_589_nm": 0.228, "abbe_number": null, "onset_of_direct_absorption_at_1_per_μm_eV": 2.8, "onset_above_band_gap_eV": 0.15, "onset_of_direct_absorption_at_10_per_μm_eV": 3.77, "direct_absorption_at_589_nm_per_μm": 0, "efficiency_of_an_ideal_solar_cell_0.5_μm_thick_by_direct_absorption_percent": 7.3}, "ground_state": {"method": "r²SCAN", "program": "dft", "energy_above_hull_meV_per_atom": 4, "magnetic_order": "none"}, "notes_on_the_results": {"notes": ["Every transition is moved up by 0.57 eV, which makes the least direct gap 2.65 eV, as in HSE06. That is also its band gap.", "The transition across r²SCAN's least direct gap, at Γ, is weak: its Kane energy 2|p|²/m is 0.53 eV, as a mean over polarisations (0.00 along a, 0.00 along b and 1.6 along c). The first transition at that point whose mean Kane energy is 1 eV or more lies 1.04 eV higher.", "Some polarisation reaches 1 per μm at 2.68 eV, and at 3.72 eV all of them do, a spread of 1.04 eV. By axis, it is first reached at 3.03 eV along a, 3.72 eV along b and 2.68 eV along c.", "Up to 10 eV, the mean ε₂, smoothed, has peaks of 1.2 at 3.3 eV, 7.1 at 4.3 eV and 7.3 at 7.2 eV.", "The mean index rises by 0.1355 from 656 to 486 nm, for an Abbe number of 10.4, which doesn't count, since the crystal absorbs at or near those wavelengths.", "Sunlight (AM1.5G) offers 4.5 mA/cm² above the band gap of 2.65 eV, of which a film 500 nm thick on a mirror, with no reflection at its front, absorbs 3.4. With only the radiative loss of a perfect absorber with that gap, a film's efficiency would be 7.3%."]}, "run_times": {"this_property": ["HSE06 single point with band energies (7 atoms, 54 k-points, bands at 3 k-points): 12 s on 16 vCPUs (AMD EPYC).", "r²SCAN single point with independent-particle optics, 2 runs (7 atoms, 96 k-points): 11 s (1 k-point for the optics, 28 empty bands) and 2.9 min (48 empty bands) on 4 vCPUs (AMD EPYC).", "Together these used 16 vCPU-minutes."]}}